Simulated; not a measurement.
{"molecule": "Nb(SiH3)Cl4", "what": "The cross section and rate for the ionisation of tetrachloro(silyl)niobium by electrons, with its polarisability, in the gas", "formula": "H3Cl4NbSi", "ligands": {"SiH3": "silyl"}, "about": "Each species is calculated as one molecule in vacuum, in its lowest form found. Molecules are chosen to fill series, and some have never been made.", "series": ["The ions of NbCl4X, in the gas"], "method": {"structure": "The lowest form found of the neutral, a singlet, from starts that the learned potential OrbMol-v2 proposed. It was relaxed in ωB97X-D3(BJ), in PySCF.", "cross_section": "The binary-encounter-Bethe (BEB) model of Kim and Rudd (Phys. Rev. A 50, 3954), a formula with no fitted constant, on the binding and kinetic energies of Hartree–Fock orbitals from PySCF 2.15.1. Those are in def2-TZVP. The level with the largest share (96%) of the orbital that ωB97X-D3(BJ)'s ion lacks is moved to ωB97M-V's vertical ionisation energy, as is any that lies above that, and the others keep Hartree–Fock's energies, which are often too deep. The rates depend strongly on those levels, so they're rougher than the peak. It's the total over all the ions that a collision gives, but leaves out excitation followed by autoionisation. Orbitals of like energies are listed together. Atoms beyond Ne have that basis uncontracted, and SBKJC core potentials, after Huo and Kim (Chem. Phys. Lett. 319, 576). Ionisation from those cores is left out.", "on_G₀W₀'s_levels": "The same sum, on ωB97X-D3(BJ)'s orbitals in that basis, with their binding energies from PySCF's G₀W₀ (density-fitted, by analytic continuation), and with no level moved. Each estimates a band of the photoelectron spectrum, without spin–orbit coupling, though beyond about 20 eV a real band often breaks up into satellites. Levels that DFT puts deeper than 40 eV only keep DFT's energies, and are marked so. A level's make-up is Löwdin's, in the free atoms' orbitals.", "dipole_and_polarisability": "ωB97M-V without its VV10 term, in PySCF, with all electrons in x2c-TZVPPall and diffuse functions. The polarisability is the electronic part alone, from the dipole in small static fields."}, "checks_against_measurements": ["On 1 measured peak cross section of a transition metal's compound, BEB on Hartree–Fock's levels is off by 0.30 Å² (2.0%), but that is too few to judge. BEB on G₀W₀'s levels is off by 9.7%.", "The rates, and the cross sections away from the peak, aren't checked.", "On 23 measured first photoelectron bands of transition metals' compounds (mostly closed shells), G₀W₀ is off by a mean of 0.25 eV (2.6%) and at most 0.7 eV, which passes the limit of 5% that was set beforehand. Their deeper levels aren't checked.", "On 16 measured polarisabilities (of hydrides, halides, three metallocenes and OsO4), ωB97M-V is off by a mean of 0.31 Å³ (3.6%), which passes the limit of 6% that was set beforehand, as do its trends. It had no case like this one, so this counts as unchecked."], "vertical_ionisation_energy_eV": {"ωB97M-V": 9.5, "PBE0-D3(BJ)": 9.27, "r²SCAN-D4": 9.12, "B2GP-PLYP-D3(BJ)": 9.33, "CCSD(T)": 9.46}, "Hartree–Fock_orbitals_[binding_eV,kinetic_eV,electrons]": [[10.6, 29.1, 2, "moved to the ionisation energy"], [12.3, 24.3, 2], [12.7, 24.0, 4], [13.4, 21.5, 4], [13.6, 21.7, 2], [14.1, 23.5, 4], [14.3, 17.9, 2], [14.8, 26.9, 2], [14.9, 21.3, 2], [15.0, 18.4, 2], [15.6, 26.3, 4], [20.2, 9.7, 2], [29.7, 16.3, 6], [30.3, 14.9, 2], [49.8, 45.4, 6], [79.4, 31.2, 2]], "BEB_cross_section_Å²": {"10 eV": 0.0774, "12 eV": 0.403, "15 eV": 2.04, "20 eV": 7.12, "30 eV": 13.8, "50 eV": 18.9, "70 eV": 19.8, "100 eV": 19.0, "200 eV": 14.8, "500 eV": 8.5, "1000 eV": 5.11}, "its_peak": {"eV": 70, "Å²": 19.8}, "BEB_rate_coefficient_for_Maxwellian_electrons_m³_per_s": {"kT = 2 eV": {"value": 3.4e-16, "with_the_methods'_highest_and_lowest_ionisation_energies": [3.4e-16, 3.9e-16]}, "kT = 3 eV": {"value": 3.3e-15, "with_the_methods'_highest_and_lowest_ionisation_energies": [3.3e-15, 3.5e-15]}, "kT = 5 eV": {"value": 2.4e-14, "with_the_methods'_highest_and_lowest_ionisation_energies": [2.4e-14, 2.5e-14]}, "kT = 10 eV": {"value": 1.3e-13, "with_the_methods'_highest_and_lowest_ionisation_energies": [1.3e-13, 1.4e-13]}}, "on_G₀W₀'s_levels": {"G₀W₀_levels_[binding_eV,kinetic_eV,electrons,make-up]": [[9.6, 28.7, 2, "34% Cl 3p, 29% Nb 4d"], [11.4, 24.1, 2, "78% Cl 3p"], [11.8, 24.3, 4, "92% Cl 3p"], [12.4, 21.4, 6, "61% Cl 3p"], [12.9, 23.5, 4, "86% Cl 3p"], [13.1, 19.6, 2, "58% Cl 3p"], [13.6, 27.4, 2, "71% Cl 3p, 21% Nb 4d"], [13.7, 22.2, 2, "73% Cl 3p, 26% Nb 4d"], [13.8, 19.9, 2, "55% Cl 3p"], [14.2, 25.0, 2, "82% Cl 3p"], [14.2, 28.5, 2, "69% Cl 3p, 24% Nb 4d"], [18.1, 9.6, 2, "50% Si 3s, 39% H 1s"], [24.9, 16.4, 6, "91% Cl 3s"], [25.4, 15.0, 2, "83% Cl 3s"], [44.4, 45.2, 6, "97% Nb 4p", "DFT's"], [69.8, 31.2, 2, "97% Nb 4s", "DFT's"]], "BEB_cross_section_Å²": {"10 eV": 0.0658, "12 eV": 0.501, "15 eV": 3.52, "20 eV": 9.47, "30 eV": 16.9, "50 eV": 22.2, "70 eV": 22.9, "100 eV": 21.8, "200 eV": 16.6, "500 eV": 9.47, "1000 eV": 5.66}, "its_peak": {"eV": 66, "Å²": 22.9}, "BEB_rate_coefficient_for_Maxwellian_electrons_m³_per_s": {"kT = 2 eV": 5e-16, "kT = 3 eV": 4.6e-15, "kT = 5 eV": 3.2e-14, "kT = 10 eV": 1.7e-13}, "agreement": "Its first level, at 9.57 eV, is 1% above ωB97M-V's vertical ionisation energy. Its peak is 16% above that on Hartree–Fock's levels, and its rate at kT = 3 eV is 41% above theirs."}, "in_ωB97M-V": {"dipole_moment_D": 0.46, "mean_polarisability_Å³": 20.0}, "atoms_in_ωB97X-D3(BJ)_Å": "Nb 0.000 0.000 0.000; Si -1.181 -0.340 -2.283; H -2.528 0.168 -1.912; H -1.271 -1.753 -2.711; H -0.619 0.473 -3.384; Cl -1.229 0.889 1.681; Cl 2.159 -0.614 0.145; Cl -0.923 -2.091 0.189; Cl 0.329 2.005 -1.063", "run_times": ["ωB97X-D3(BJ) relaxations of a neutral species, with its vibrations, and its single points in four functionals and with spin–orbit coupling, and its ions at that structure, its Hartree–Fock orbitals and its dipole in small fields, in PySCF (9 atoms): 950 s on 8 vCPUs (Intel Xeon).", "ωB97X-D3(BJ) single points of a neutral and its cation, with the neutral's Hartree–Fock orbitals and G0W0 levels, in PySCF (9 atoms): 129 s on 8 vCPUs (Intel Xeon)."]}